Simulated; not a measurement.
{"formula": "CuHgSI", "space_group": "Pna2_1", "property": "band gap under pressure", "method": {"name": "r²SCAN+rVV10, from cells of slightly less and more volume with the shape and atoms relaxed, at 0 K", "program": "dft", "known_error": "In our tests of r²SCAN on nine mostly stiff crystals without moments, the gap's dE/d ln V was on average 1.0 eV from the measured one and its dE/dP 7 meV per GPa, though a soft crystal's error per GPa can be many times that."}, "notes": ["The slopes leave out spin–orbit coupling, which can change them.", "The remaining notes are on the crystal's structure and ground state.", "r²SCAN binds monovalent Cu in halides too weakly against divalent Cu and the metal, by 0.3 to 0.5 eV for each Cu atom in our tests against measurement. So it makes the real CuCl, CuBr and CuI unstable, and halides with less Cu too stable.", "r²SCAN+rVV10 puts Cu's and Ag's filled d levels too high, so such a compound's gap is typically 0.6 to 1.1 eV too narrow, and can close."], "caution": "Some of these results are doubtful; see the notes after them.", "structure": {"cell": {"a": 7.086, "b": 8.372, "c": 6.96}, "sites": [["Cu", "4a", 0.0757, 0.1402, 0], ["Hg", "4a", 0.0266, 0.5386, 0.1155], ["S", "4a", 0.1187, 0.6598, 0.4136], ["I", "4a", 0.086, 0.1259, 0.3849]], "relaxed_in": "r²SCAN+rVV10", "starting_structure": "a measured one from the Crystallography Open Database"}, "values": {"gap_slope_with_pressure_meV_per_GPa": null, "gap_slope_with_log_volume_eV": null, "least_direct_gap_slope_with_log_volume_eV": null, "hydrostatic_bulk_modulus_GPa": 40.4}, "ground_state": {"method": "r²SCAN+rVV10", "program": "dft", "energy_above_hull_meV_per_atom": 19, "band_gap_eV": 0.94, "band_gap_with_spin_orbit_eV": 0.93, "magnetic_order": "none"}, "notes_on_the_results": {"notes": ["With 2% less and more volume (steps of 0.02 in ln V), and the shape and atoms relaxed, the pressure changes by +0.85 and −0.76 GPa, which is a bulk modulus of 40.4 GPa. Each 1% of volume changes a by 0.28%, b by 0.42% and c by 0.30%.", "The r²SCAN+rVV10 gap changes by +50 meV when squeezed and by −38 meV when stretched. Those make no single slope. The squeezed side alone gives a dE/d ln V of −2.51 eV and the stretched side −1.90, and neither counts as a result.", "The least direct gap changes by +50 meV when squeezed and by −38 meV when stretched. Those make no single slope. The squeezed side alone gives a dE/d ln V of −2.51 eV and the stretched side −1.90, and neither counts as a result."]}, "run_times": {"this_property": ["r²SCAN+rVV10 relaxation in a fixed cell, 6 runs (16 atoms, 96 k-points): from 20 s to 61 s (both of those: 4 steps) on 16 vCPUs, summing to 3.5 min.", "r²SCAN+rVV10 single point with band energies, 3 runs (16 atoms, 72 k-points, bands at 30 k-points): 13 to 35 s each on 16 vCPUs (Intel Xeon), summing to 73 s.", "Together these used 75 vCPU-minutes."]}}